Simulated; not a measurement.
{"formula": "SrH4P2O6", "space_group": "P-1", "property": "one free layer's structure and bands, and the energy to peel it off the crystal", "method": {"name": "r²SCAN+rVV10, with HSE06 for the gap that is marked so", "program": "dft", "known_error": "In our tests its exfoliation energies lay within the wide scatter of measurements for three crystals and 35% under the one measurement for a fourth, the gaps of 11 monolayers were on average a fifth narrower than tunnelling spectra give on a substrate (which itself narrows them), and the ionisation energies of three dichalcogenides were within 0.15 eV of the usual values on a substrate, so that with the narrow gaps their affinities came out 0.4 to 0.6 eV too large, while wide-gap BN's ionisation energy was 1.5 eV too small. Those tests were all without HSE06."}, "notes": ["The layers touch through hydrogen atoms and may be held by hydrogen bonds, which hold none of the crystals in our tests.", "Here k is in the reciprocal vectors of the layer's cell.", "The layer's values leave out spin–orbit coupling.", "The shortest contact between the crystal's layers is H–O.", "The layer was relaxed with about 14 Å of vacuum between its images, keeping its symmetry, and wasn't tested for distortions or unstable vibrations. Its cell is converged to about 0.3% by its stress, with any steps made between relaxations in fixed cells.", "The space group and the ground state are the bulk crystal's, as are the sizes of the errors in the later notes, though their warnings about the method hold for the layer too.", "The remaining notes are on the crystal's structure and ground state.", "The gap in r²SCAN+rVV10 is typically 20 to 30% too narrow, by our tests."], "caution": "Some of these results are doubtful; see the notes after them.", "structure": {"free_layer": {"layer_group_in_its_standard_setting": "p-1", "cell": {"a": 5.774, "b": 7.246, "gamma": 107.86}, "columns": ["element", "x", "y", "height_Å"], "atoms": [["Sr", 0.6822, 0.7938, -0.304], ["Sr", 0.3178, 0.2062, 0.304], ["H", 0.0314, 0.6494, -4.016], ["H", 0.367, 0.9931, -3.247], ["H", 0.7688, 0.3141, -3.066], ["H", 0.1601, 0.5013, -1.569], ["H", 0.8399, 0.4987, 1.569], ["H", 0.2312, 0.6859, 3.066], ["H", 0.633, 0.0069, 3.247], ["H", 0.9686, 0.3506, 4.016], ["P", 0.2023, 0.8533, -2.463], ["P", 0.7775, 0.3132, -1.658], ["P", 0.2225, 0.6868, 1.658], ["P", 0.7977, 0.1467, 2.463], ["O", 0.9901, 0.7471, -3.501], ["O", 0.3244, 0.7089, -1.978], ["O", 0.0855, 0.949, -1.453], ["O", 0.0588, 0.3638, -1.339], ["O", 0.6495, 0.1122, -1.155], ["O", 0.6681, 0.4626, -1.135], ["O", 0.3319, 0.5374, 1.135], ["O", 0.3505, 0.8878, 1.155], ["O", 0.9412, 0.6362, 1.339], ["O", 0.9145, 0.051, 1.453], ["O", 0.6756, 0.2911, 1.978], ["O", 0.0099, 0.2529, 3.501]], "relaxed_in": "r²SCAN+rVV10"}, "bulk_crystal": {"cell": {"a": 5.801, "b": 7.171, "c": 7.777, "alpha": 96.42, "beta": 104.84, "gamma": 107.02}, "sites": [["Sr", "2i", 0.1649, 0.2872, 0.4588], ["H", "2i", 0.0895, 0.7305, 0.0809], ["H", "2i", 0.2668, 0.0328, 0.942], ["H", "2i", 0.3481, 0.6045, 0.9469], ["H", "2i", 0.4397, 0.0503, 0.7099], ["P", "2i", 0.1735, 0.7623, 0.2708], ["P", "2i", 0.4511, 0.7259, 0.8377], ["O", "2i", 0.0736, 0.5717, 0.3326], ["O", "2i", 0.0978, 0.928, 0.3506], ["O", "2i", 0.275, 0.1395, 0.0386], ["O", "2i", 0.2891, 0.8567, 0.7847], ["O", "2i", 0.4734, 0.82, 0.3193], ["O", "2i", 0.4862, 0.6018, 0.6842]], "relaxed_in": "r²SCAN+rVV10", "starting_structure": "a measured one from the Crystallography Open Database"}}, "values": {"exfoliation_energy_meV_per_Å2": 32.3, "exfoliation_energy_meV_per_atom": 49, "layer_band_gap_eV": 6.22, "layer_gap_is_direct": null, "layer_least_direct_gap_eV": 6.23, "layer_least_direct_gap_at": "Γ", "layer_band_gap_hse06_eV": 6.78, "layer_ionisation_energy_eV": 6.6, "layer_electron_affinity_eV": 0.38, "layer_magnetic_order": "none", "layer_thickness_between_outermost_nuclei_Å": 8.03, "layer_strain_when_freed_percent": {"least": -1.0, "greatest": 1.2}, "layer_spacing_in_the_crystal_Å": 7.36, "shortest_contact_between_layers_Å": 1.72}, "ground_state": {"method": "r²SCAN+rVV10", "program": "dft", "energy_above_hull_meV_per_atom": 5, "magnetic_order": "none"}, "notes_on_the_results": {"notes": ["The layer's gap comes out indirect, with its valence top at a point near k = (0.16, 0.11) and its conduction bottom at Γ, but by under 0.1 eV, too little for the method to settle.", "In HSE06, by the DFT code, at the same positions and without spin–orbit coupling, the layer's gap is 6.78 eV, direct or nearly so. The crystal's gap in HSE06 is 8.43 eV.", "The lowest empty level lies so near the vacuum's that it may be a diffuse state, which spreads out from the layer's faces. Its depth, and so the gap and the affinity, can depend much on the functional."]}, "run_times": {"this_property": ["r²SCAN+rVV10 single point, 17 runs (26 atoms): from 7 s to 14 s (both of those: 4×4×4 k-mesh) on 16 vCPUs (AMD EPYC), summing to 2.7 min.", "r²SCAN+rVV10 relaxation in a fixed cell, 8 runs (26 atoms): from 15 s (16 k-points, cell with vacuum, 9 steps) to 37 s (4×4×4 k-mesh, 16 steps) on 16 vCPUs (AMD EPYC), summing to 3.1 min.", "r²SCAN+rVV10 single point with band energies, 2 runs (26 atoms, 16 k-points, cell with vacuum): 21 s (bands at 29 k-points) and 38 s (bands at 68 k-points) on 16 vCPUs (AMD EPYC).", "HSE06 single point with band energies (26 atoms, 9 k-points, bands at 1 k-point, cell with vacuum): 22 s on 32 vCPUs (AMD EPYC).", "HSE06 single point with band energies (26 atoms, 18 k-points, bands at 5 k-points): 20 s on 16 vCPUs (AMD EPYC).", "Together these used 2.1 vCPU-hours."]}}